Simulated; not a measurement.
{"formula": "Rb6MgO4", "space_group": "P6_3mc", "property": "refractive index and optical absorption", "method": {"name": "r²SCAN by independent particles, moved to HSE06's gap, without excitons, local fields, phonons or spin–orbit coupling", "program": "dft", "known_error": "In our tests on 54 crystals with direct gaps over 1.2 eV, it missed the refractive index measured below the gap by 3% on average, while Abbe numbers were about a quarter too high, and absorption near the edge was often only half the measured."}, "notes": ["The onsets share the error of HSE06's gap. In our tests on 150 semiconductors to which it gave 1 to 4 eV, HSE06 missed the measured gap by 0.3 eV on average, and was up to about 1 eV too narrow in ionic ones.", "The remaining notes are on the crystal's structure and ground state.", "The gap in r²SCAN is typically 20 to 30% too narrow, by our tests."], "values": {"refractive_index_at_long_wavelengths": 1.77, "electronic_permittivity": 3.14, "refractive_index_at_589_nm": 1.83, "refractive_index_at_589_nm_by_polarisation": {"across c": 1.82, "along c": 1.85}, "birefringence_at_long_wavelengths": 0.019, "birefringence_at_589_nm": 0.025, "abbe_number": null, "onset_of_direct_absorption_at_1_per_μm_eV": 3.01, "onset_above_band_gap_eV": 0.39, "onset_of_direct_absorption_at_10_per_μm_eV": 3.48, "direct_absorption_at_589_nm_per_μm": 0, "efficiency_of_an_ideal_solar_cell_0.5_μm_thick_by_direct_absorption_percent": 4.0}, "structure": {"cell": {"a": 8.898, "c": 6.888}, "sites": [["Rb", "6c", 0.1436, 0.8564, 0], ["Rb", "6c", 0.4629, 0.5371, 0.3251], ["Mg", "2b", "1/3", "2/3", 0.7229], ["O", "2b", "1/3", "2/3", 0.0156], ["O", "6c", 0.2065, 0.7935, 0.627]], "relaxed_in": "r²SCAN", "starting_structure": "a calculated one from the Alexandria database"}, "ground_state": {"method": "r²SCAN", "program": "dft", "energy_above_hull_meV_per_atom": 0, "magnetic_order": "none"}, "notes_on_the_results": {"notes": ["Every transition is moved up by 0.83 eV, which makes the least direct gap 2.63 eV, as in HSE06. That is also its band gap.", "The transition across r²SCAN's least direct gap, at Γ, is forbidden or nearly so: its Kane energy 2|p|²/m is under 0.01 eV. The first transition at that point whose mean Kane energy is 1 eV or more lies 2.94 eV higher.", "Direct absorption that is under 1 per μm, but can still matter in a thick piece, begins at the least direct gap of 2.63 eV.", "Some polarisation reaches 1 per μm at 2.97 eV, and at 3.07 eV all of them do, a spread of 0.10 eV. By axis, it is first reached at 3.07 eV across c and 2.97 eV along c.", "Up to 10 eV, the mean ε₂, smoothed by 0.1 eV, has peaks of 1.3 at 3.7 eV, 2.9 at 6.9 eV and 3.3 at 7.8 eV.", "The mean index rises by 0.0615 from 656 to 486 nm, for an Abbe number of 13.6, which doesn't count, since the crystal absorbs at or near those wavelengths.", "Sunlight (AM1.5G) offers 4.8 mA/cm² above the band gap of 2.63 eV, of which a film 500 nm thick on a mirror, with no reflection at its front, absorbs 1.9. With only the radiative loss of a perfect absorber with that gap, a film's efficiency would be 4.0%."]}, "run_times": {"this_property": ["HSE06 single point with band energies (22 atoms, 36 k-points, bands at 2 k-points): 88 s on 16 vCPUs (Intel Xeon).", "r²SCAN single point with independent-particle optics (22 atoms, 4×4×4 k-mesh, 177 bands, k·p interpolation between the k-points): 2.3 min on 4 vCPUs (Intel Xeon).", "r²SCAN single point with independent-particle optics (22 atoms, 4×4×4 k-mesh, 1 k-point for the optics, 37 empty bands): 59 s on 4 vCPUs (Intel Xeon).", "Together these used 37 vCPU-minutes."]}}